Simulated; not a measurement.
{"material": "Cu₉In₄ with Fe on 11 of 36 Cu sites and Zn on 3 of 16 In sites", "family": "alloyed compounds of solder joints and wire bonds", "design": {"compound": "Cu9In4", "pad_additive": "Fe", "pad_percent": 30, "solder_additive": "Zn", "solder_percent": 20}, "method": "r²SCAN with PAW at 550 eV and 0.25 eV of Methfessel–Paxton smearing, on a k-mesh that stands for a block about 54 Å wide (80 Å for cells of up to eight atoms). The cell and atoms are relaxed within their starting symmetry, from a measured structure or a listed one that a learned potential may have relaxed. Additives sit where the learned potential PET-MAD, by relaxing candidates, finds them lowest. The elements and rivals were relaxed beforehand in the same way. Where a crystal has no moments and its bands overlap by under 0.4 eV, its gap is given too, in r²SCAN and HSE06, without spin–orbit coupling.", "check_against_measurements": {"summary": "For plain compounds the change of volume passed its check against diffraction, where differences between two missed by 1.6 percentage points (root mean square, 106 crystals), or 2.1 for those of Fe and Co (19). So did an additive's effect on it in alloys without Fe or Co, missing by 0.8 in 10 series. The heat was compared with calorimetry on 52 crystals, and on 11 additions, whose effects it missed by 3.7 kJ for each mole of atoms, against a bar of 2.5, and the energy above rivals is unchecked.", "properties": {"change of volume": {"bar": "missed, with an error in an additive's effect of 1.01 percentage points in alloys with Fe or Co, the only ones that missed, against a bar of 1 and 1.7 for predicting no change", "least_change_taken_as_resolved": "2.2 percentage points"}, "heat of reaction": {"bar": "missed, with an error in a change of 11 kJ for each mole of atoms, against a bar of 8 and 27 for predicting no change", "least_change_taken_as_resolved": "11.1 kJ/mol of atoms"}}}, "no_result": "The crystal did not come to rest.", "run_times": ["search of arrangements with the learned potential PET-MAD (52 atoms): 977 s on 16 vCPUs (Intel Xeon).", "r²SCAN relaxation of the cell, 6 runs (52 atoms): 5,420 to 9,272 s each on 60 vCPUs (AMD EPYC, Intel Xeon)."]}